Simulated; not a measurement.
{"formula": "K4Bi2O5", "space_group": "P-1", "property": "band gap", "method": {"name": "HSE06, without phonons or spin–orbit coupling, but for the values that name the coupling", "program": "dft", "known_error": "In our tests on 150 semiconductors to which it gave 1 to 4 eV, HSE06 missed the measured gap by 0.3 eV on average, and was up to about 1 eV too narrow in ionic ones."}, "notes": ["HSE06's band edges were sought on its k-mesh, at points where the ground state's bands lie at or near their edges, and where its own levels pointed to a narrower gap. So a place that symmetry doesn't fix is usually taken from those bands, and is only rough.", "The change that spin–orbit coupling makes to the gap is from HSE06 made self-consistent with it.", "Coordinates of k are in the reciprocal axes of the conventional cell."], "structure": {"cell": {"a": 5.702, "b": 9.52, "c": 9.787, "alpha": 106.47, "beta": 105.15, "gamma": 106.38}, "sites": [["K", "2i", 0.1008, 0.0079, 0.1847], ["K", "2i", 0.1077, 0.7009, 0.543], ["K", "2i", 0.1298, 0.3784, 0.8665], ["K", "2i", 0.3764, 0.7862, 0.9511], ["Bi", "2i", 0.3579, 0.4569, 0.2703], ["Bi", "2i", 0.3966, 0.1175, 0.6246], ["O", "2i", 0.1507, 0.2491, 0.0796], ["O", "2i", 0.2472, 0.8832, 0.3918], ["O", "2i", 0.2743, 0.5413, 0.6995], ["O", "2i", 0.3711, 0.9945, 0.7637], ["O", "2i", 0.3803, 0.6273, 0.1679]], "relaxed_in": "r²SCAN", "starting_structure": "a calculated one from the Materials Project"}, "values": {"band_gap_eV": 3.69, "gap_type": "indirect", "valence_top_at": "near k = (0.45, −0.53, 0.16)", "conduction_bottom_at": "zone-boundary point k = (0, 0, 0.5)", "least_direct_gap_eV": 3.79, "least_direct_gap_at": "zone-boundary point k = (0.5, 0, 0)", "band_gap_with_spin_orbit_eV": 3.7, "gap_type_with_spin_orbit": "indirect, but nearly direct", "least_direct_gap_with_spin_orbit_eV": 3.71}, "ground_state": {"method": "r²SCAN", "program": "dft", "energy_above_hull_meV_per_atom": 3, "band_gap_eV": 3.01, "band_gap_with_spin_orbit_eV": 3.03, "magnetic_order": "none"}, "run_times": {"this_property": ["HSE06 single point with band energies, 2 runs (22 atoms, 12 k-points): 33 s (bands at 3 k-points) and 57 s (bands at 6 k-points) on 16 vCPUs (AMD EPYC).", "HSE06+SOC single point with band energies (22 atoms, 12 k-points, bands at 3 k-points): 2.4 min on 32 vCPUs (AMD EPYC).", "Together these used 1.7 vCPU-hours."]}}